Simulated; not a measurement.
{"formula": "MnSc3N4", "space_group": "Cmmm", "property": "magnetic ground state among collinear orders", "method": {"name": "r²SCAN", "program": "dft", "known_error": "On metals of V to Ni other than oxides and halides in our tests, it told rightly whether a magnet has a net moment or is an antiferromagnet in 82 of 96, made strong magnets' net moments 14% too large on average, and gave moments to 13 of 22 that have no magnetic order. Its competing phases and elements may have used any of our builds. Put on one zero, their energies agreed within 0.13 meV per atom in nine of ten, but about one magnetic run in fifty ended in another state."}, "notes": ["The moments are spins alone, and a site's is that within a sphere whose radius is about 0.4 of its atom's shortest bond.", "A label such as N1 counts that element's sites, in the structure's order.", "Plain r²SCAN's moments in the antiferromagnetic metals that we tested were about right where the measured ones are large, but 1 to 2 μB too high where those are about 2 μB or less. Plain r²SCAN also gives moments, small or large, to many metals that have no magnetic order."], "caution": "Some of these results are doubtful; see the notes after them.", "structure": {"cell": {"a": 6.325, "b": 8.639, "c": 3.192}, "sites": [["Mn", "2a", 0, 0, 0], ["Sc", "2b", 0.5, 0, 0], ["Sc", "4f", 0.25, 0.25, 0.5], ["N", "4h", 0.2549, 0, 0.5], ["N", "4i", 0, 0.2394, 0]], "relaxed_in": "r²SCAN", "starting_structure": "a calculated one from the Alexandria database"}, "values": {"magnetic_order": "antiferromagnetic", "kind_of_order_is_decided_in_this_method": true, "net_moment_μB_per_formula_unit": 0.0, "site_moments_μB": {"Mn": [3.34, -3.34], "N1": [0.04, -0.04], "N2": [0.03, -0.03]}, "list_of_orders": [{"order": "the ground state's order (spins opposed in none of the Mn–Mn pairs at 3.19 Å, all at 5.36 Å and none at 6.31 Å)", "energy_meV_per_magnetic_atom": -13.6}, {"order": "spins opposed in all of the Mn–Mn pairs at 3.19 Å, none at 5.36 Å and none at 6.31 Å", "energy_meV_per_magnetic_atom": -7.4}, {"order": "spins opposed in half of the Mn–Mn pairs at 3.19 Å, half at 5.36 Å and all at 6.31 Å", "energy_meV_per_magnetic_atom": -1.7}, {"order": "parallel spins", "energy_meV_per_magnetic_atom": 0}]}, "ground_state": {"method": "r²SCAN", "program": "dft", "energy_above_hull_meV_per_atom": 70}, "notes_on_the_results": {"notes": ["By their coarse meshes of k-points, the list's energies can be several meV off.", "Spins are parallel out to 3.19 Å, and opposed in all of the Mn–Mn pairs at 5.35 Å and in all at 6.23 Å. The spins form alternating (010) layers, 4.3 Å apart.", "This is the lowest state found from ten collinear starts. The list's distances and energies, per Mn, are from rougher runs with fewer k-points, on the structure relaxed from parallel spins. With the two compared states relaxed and with the full k-points, this state lies 15.9 meV per Mn below parallel spins. The list leaves out further states, from +9.7 up.", "The ground state's bands, in r²SCAN, touch or overlap only slightly, and that functional can close a real gap."]}}